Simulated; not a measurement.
{"formula": "V2AlC", "space_group": "P6_3/mmc", "property": "relaxed structure and ground state", "method": {"name": "revPBE+D3", "program": "dft", "in_general": "The crystal is relaxed with density functional theory in a plane-wave PAW code, using revPBE+D3, with spin. That is revPBE, a GGA functional, with the D3(BJ) correction for dispersion forces. DFT starts from a learned potential's guess (PET-MAD or PET-OMat) where that lies near the starting structure, and from the starting structure too where the guess goes far. A few collinear magnetic orders are tried wherever a moment survives, and the relaxation keeps the starting symmetry unless such an order lowers it. All this is at 0 K, for perfectly ordered crystals, without zero-point energy, spin–orbit coupling or a Hubbard U."}, "values": {"volume_Å3_per_atom": 11.34, "density_g_per_cm3": 5.16, "formation_energy_eV_per_atom": -0.523, "band_gap_eV": 0.0, "magnetic_order": "none"}, "structure": {"cell": {"a": 2.848, "c": 12.92}, "sites": [["V", "4f", "1/3", "2/3", 0.5871], ["Al", "2c", "1/3", "2/3", 0.25], ["C", "2a", 0, 0, 0]], "relaxed_in": "revPBE+D3", "starting_structure": "a calculated one from the Materials Project", "before_relaxation": {"space_group": "P6_3/mmc", "cell": {"a": 2.888, "c": 13.105}, "sites": [["V", "4f", "1/3", "2/3", 0.5864], ["Al", "2c", "1/3", "2/3", 0.25], ["C", "2a", 0, 0, 0]]}}, "notes_on_the_results": {"notes": ["Relaxed V₂AlC: space group P6_3/mmc, 8 atoms in the primitive cell, 11.34 Å³ per atom, 5.16 g/cm³", "Neighbours: V has 3 C at 1.99 Å, 3 Al at 2.67 Å and 9 V (3 at 2.79 and 6 at 2.85 Å). Al has 6 V at 2.67 Å and 6 Al at 2.85 Å [anticuboctahedron]. C has 6 V at 1.99 Å [CV₆ octahedron].", "Formation energy: −0.523 eV per atom, from bcc V (space group Im-3m), fcc Al (space group Fm-3m) and graphite (space group P6_3/mmc).", "Magnetism: no moments. No lower state came from starting with parallel or opposed spins.", "Band gap (revPBE+D3): none, so it is a metal. The density of states at the Fermi level, averaged over about 0.1 eV, is 0.58 per eV per atom."]}, "run_times": {"this_calculation": ["revPBE+D3 single point, 11 runs: from 5 s (8 atoms, 432 k-points, light settings) to 15 s (16 atoms, 216 k-points, spin-polarised, light settings) on 4 vCPUs (Intel Xeon), summing to 99 s.", "revPBE+D3 relaxation, 2 runs (8 atoms): 12 s (507 k-points, 6 steps) and 17 s (1,156 k-points, 5 steps) on 4 vCPUs (Intel Xeon).", "revPBE+D3 single point with band energies (8 atoms, 588 k-points, bands at 192 k-points): 10 s on 4 vCPUs (Intel Xeon).", "s-dftd3, D3 dispersion energies at several volumes (8 atoms): 1 s on 4 vCPUs (AMD EPYC).", "Together these used 9.3 vCPU-minutes."]}}